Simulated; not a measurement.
{"formula": "SrHgBr4", "space_group": "I4_1/a", "property": "refractive index and optical absorption", "method": {"name": "r²SCAN+rVV10 by independent particles, moved to HSE06's gap, without excitons, local fields, phonons or spin–orbit coupling", "program": "dft", "known_error": "In our tests on 54 crystals with direct gaps over 1.2 eV, it missed the refractive index measured below the gap by 3% on average, while Abbe numbers were about a quarter too high, and absorption near the edge was often only half the measured."}, "notes": ["The onsets share the error of HSE06's gap. In our tests on 150 semiconductors to which it gave 1 to 4 eV, HSE06 missed the measured gap by 0.3 eV on average, and was up to about 1 eV too narrow in ionic ones.", "The remaining notes are on the crystal's structure and ground state.", "The gap of a halide in r²SCAN+rVV10 is typically 25 to 35% too narrow, by our tests.", "With spin–orbit coupling a gap in r²SCAN+rVV10 is usually too narrow, so it needn't be nearer the real one than the gap without."], "caution": "Some of these results are doubtful; see the notes after them.", "structure": {"origin_choice": 2, "cell": {"a": 7.097, "c": 15.172}, "sites": [["Sr", "4a", 0, 0.25, 0.125], ["Hg", "4b", 0, 0.25, 0.625], ["Br", "16f", 0.1783, 0.019, 0.2868]], "relaxed_in": "r²SCAN+rVV10", "starting_structure": "a calculated one, made by putting other elements into a structure from the Materials Project or the Crystallography Open Database and relaxing it with the learned potential PET-OMat"}, "values": {"refractive_index_at_long_wavelengths": 2.0, "electronic_permittivity": 3.98, "refractive_index_at_589_nm": 2.08, "refractive_index_at_589_nm_by_polarisation": {"across c": 2.11, "along c": 2.03}, "birefringence_at_long_wavelengths": 0.071, "birefringence_at_589_nm": 0.086, "abbe_number": 14, "onset_of_direct_absorption_at_1_per_μm_eV": 3.34, "onset_above_band_gap_eV": 0.01, "onset_of_direct_absorption_at_10_per_μm_eV": 3.71, "direct_absorption_at_589_nm_per_μm": 0, "efficiency_of_an_ideal_solar_cell_0.5_μm_thick_by_direct_absorption_percent": 2.0}, "ground_state": {"method": "r²SCAN+rVV10", "program": "dft", "energy_above_hull_meV_per_atom": 22, "magnetic_order": "none"}, "notes_on_the_results": {"notes": ["Every transition is moved up by 0.70 eV, which makes the least direct gap 3.33 eV, as in HSE06. That is also its band gap.", "The transition across r²SCAN+rVV10's least direct gap, at Γ, is allowed: its Kane energy 2|p|²/m is 4.58 eV, as a mean over polarisations (4.5 across c and 4.8 along c). That is summed over the 3 transitions within about 0.03 eV of the lowest.", "Up to 10 eV, the mean ε₂, smoothed by 0.1 eV, has peaks of 4.9 at 4.3 eV and 6.7 at 8.2 eV.", "Spin–orbit coupling, which is left out, narrows the least direct gap by 0.16 eV, and may move the onsets by as much."]}, "run_times": {"this_property": ["HSE06 single point with band energies (12 atoms, 32 k-points, bands at 5 k-points): 60 s on 16 vCPUs (Intel Xeon).", "r²SCAN+rVV10 single point with independent-particle optics (12 atoms, 4×4×4 k-mesh, 135 bands, k·p interpolation between the k-points): 87 s on 4 vCPUs (Intel Xeon).", "r²SCAN+rVV10 single point with independent-particle optics (12 atoms, 4×4×4 k-mesh, 1 k-point for the optics, 38 empty bands): 48 s on 4 vCPUs (Intel Xeon).", "Together these used 25 vCPU-minutes."]}}